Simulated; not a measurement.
{"series": "Quadrupole couplings: oxygen vacancies in amorphous In–Ga–Zn oxide (In:Ga:Zn = 3:2:1)", "what_changes": "the site", "about": "These values are gathered from the members' own records, and the series may have further members that aren't given here. A pair of members is compared in the methods that have both. The methods disagree on it if two put it in opposite orders, each by more than any stated margin, and it's otherwise too close to tell if one is within that margin. Signs are counted likewise. A percentage is null where the mean size is within the margin. Agreement between methods doesn't show that they're right.", "quantities": [{"quantity": "the size of ⁷¹Ga's C_Q at a metal with a share of the trapped electrons at charge 0, in MHz", "methods_and_checks": ["Plane-wave PAW DFT in VASP 6.6.1, with the potentials In_d, Ga_d_GW, Zn, O and H, at 450 eV, in a periodic amorphous cell of about 72 metal atoms, made self-consistent at the one k-point (¼, ¼, ¼). Each run begins with a rough one in PBEsol, which in a charged cell gives a BRMIX warning, as it starts from neutral atoms. Every run is a single point at a structure that r²SCAN relaxed in our DFT code, in a cell that a learned potential had quenched. A defect's structure is a minimum from a search about one site. It needn't be the lowest there, nor its charge the stable one. The cell has one defect for about 100 O, and a uniform background cancels any charge. Its O are matched to the perfect film's by the least movement, which also names any vacant site, and a distance from the defect is from the nearest of that site and its H. r²SCAN and LAK are meta-GGAs, and HSE06 is a screened hybrid. A quadrupole coupling, as NMR sees it, is C_Q = eQV_zz/h, where V_zz is the largest principal value in size of the electric field gradient at the nucleus, with the atoms at rest and no spin. η is that tensor's asymmetry, from 0 to 1, and near 1 the sign of C_Q means little. Q is 2.85783 for ²H, −25.58 for ¹⁷O, 772 for ¹¹⁵In, 107 for ⁷¹Ga and 122 for ⁶⁷Zn, in mb (Pyykkö, Mol. Phys. 116, 1328, 2018), the last good to 8%. The cores are frozen, so their polarisation is left out. The atoms described are any H, any hydroxyl's O, the nearest metal to any H on metal and, where electrons are trapped, the nearby metal or pair of metals whose spheres gain most s electrons in r²SCAN. Beside an H, those must also match the metals that hold the electrons in our DFT code. If that leaves no O or no metal, the most changed one is added, which is that within 4 Å whose 1s level the defect moves most, up or down. In, Ga and Zn count as bonded to O within 2.65, 2.35 and 2.5 Å, and to H within 2.45, 2.2 and 2.25, and H to O within 1.3. Against PySCF's r²SCAN with all electrons in 11 small molecules, the gradients at In, Ga and Zn were on average 10 to 12% too small with the usual potentials, and 2 to 4% with semicore ones, which free the next s and p shells. With either they were about 4% too small at O, and 3% too large at H. In four cells of amorphous InGaZnO₄, semicore potentials raised In's by 10%, Ga's by 9% and Zn's by 4%. No value here is corrected for that. In five defects' cells with the usual potentials, a cutoff of 600 eV or four k-points moved an element's in r²SCAN by under 1% on average. No larger cell was tried, and no second code has repeated a film. Against seven measured couplings of Zn, Ga and O in crystalline oxides and hydroxides, r²SCAN's median miss was 20%, which misses our bar of 15%, LAK's 20% and HSE06's 18%. r²SCAN's were 20 to 26% too small at three Ga, 43% at the one Zn, and up to 17% too large at three O. With semicore potentials, which we tried afterwards, its median miss was 18%. We found none at In or H, or in a film."], "members": [{"member": "cell 1, site 154, Ga 50 (3 O)", "note": "Its form relaxes to another structure in HSE06.", "r²SCAN": 14.7, "LAK": 15.7, "HSE06": 15.5}, {"r²SCAN": 19.2, "LAK": 19.8, "HSE06": 20.0}, {"r²SCAN": 13.9, "LAK": 14.7, "HSE06": 14.5}, {"member": "cell 3, site 141, Ga 53 (3 O)", "r²SCAN": 12.5, "LAK": 13.6, "HSE06": 13.0}, {"member": "cell 4, site 166, Ga 39 (3 O)", "r²SCAN": 16.2, "HSE06": 16.6}, {"member": "cell 4, site 78, Ga 53 (4 O)", "note": "Its form relaxes to another structure in HSE06."}, {"member": "cell 5, site 109, Ga 39 (3 O)", "LAK": 15.7, "HSE06": 14.8}, {"member": "cell 6, site 108, Ga 41 (3 O)", "LAK": 19.9, "HSE06": 19.9}, {"member": "cell 6, site 108, Ga 58 (3 O)", "r²SCAN": 22.7, "LAK": 23.4, "HSE06": 23.4}, {"member": "cell 7, site 78, Ga 58 (3 O)", "r²SCAN": 17.1, "LAK": 18.7}, {"member": "cell 7, site 80, Ga 46 (3 O)", "note": "Its form leaves a lasting rearrangement of the film.", "r²SCAN": 20.5, "LAK": 21.3, "HSE06": 21.3}, {"member": "cell 7, site 80, Ga 54 (3 O)", "note": "Its form leaves a lasting rearrangement of the film.", "LAK": 19.1, "HSE06": 19.4}, {"member": "cell 8, site 126, Ga 56 (3 O)", "r²SCAN": 23.8, "LAK": 24.6, "HSE06": 24.7}]}, {"quantity": "the size of ¹¹⁵In's C_Q at a metal with a share of the trapped electrons at charge 0, in MHz", "methods_and_checks": ["Plane-wave PAW DFT in VASP 6.6.1, with the potentials In_d, Ga_d_GW, Zn, O and H, at 450 eV, in a periodic amorphous cell of about 72 metal atoms, made self-consistent at the one k-point (¼, ¼, ¼). Each run begins with a rough one in PBEsol, which in a charged cell gives a BRMIX warning, as it starts from neutral atoms. Every run is a single point at a structure that r²SCAN relaxed in our DFT code, in a cell that a learned potential had quenched. A defect's structure is a minimum from a search about one site. It needn't be the lowest there, nor its charge the stable one. The cell has one defect for about 100 O, and a uniform background cancels any charge. Its O are matched to the perfect film's by the least movement, which also names any vacant site, and a distance from the defect is from the nearest of that site and its H. r²SCAN and LAK are meta-GGAs, and HSE06 is a screened hybrid. A quadrupole coupling, as NMR sees it, is C_Q = eQV_zz/h, where V_zz is the largest principal value in size of the electric field gradient at the nucleus, with the atoms at rest and no spin. η is that tensor's asymmetry, from 0 to 1, and near 1 the sign of C_Q means little. Q is 2.85783 for ²H, −25.58 for ¹⁷O, 772 for ¹¹⁵In, 107 for ⁷¹Ga and 122 for ⁶⁷Zn, in mb (Pyykkö, Mol. Phys. 116, 1328, 2018), the last good to 8%. The cores are frozen, so their polarisation is left out. The atoms described are any H, any hydroxyl's O, the nearest metal to any H on metal and, where electrons are trapped, the nearby metal or pair of metals whose spheres gain most s electrons in r²SCAN. Beside an H, those must also match the metals that hold the electrons in our DFT code. If that leaves no O or no metal, the most changed one is added, which is that within 4 Å whose 1s level the defect moves most, up or down. In, Ga and Zn count as bonded to O within 2.65, 2.35 and 2.5 Å, and to H within 2.45, 2.2 and 2.25, and H to O within 1.3. Against PySCF's r²SCAN with all electrons in 11 small molecules, the gradients at In, Ga and Zn were on average 10 to 12% too small with the usual potentials, and 2 to 4% with semicore ones, which free the next s and p shells. With either they were about 4% too small at O, and 3% too large at H. In four cells of amorphous InGaZnO₄, semicore potentials raised In's by 10%, Ga's by 9% and Zn's by 4%. No value here is corrected for that. In five defects' cells with the usual potentials, a cutoff of 600 eV or four k-points moved an element's in r²SCAN by under 1% on average. No larger cell was tried, and no second code has repeated a film. Against seven measured couplings of Zn, Ga and O in crystalline oxides and hydroxides, r²SCAN's median miss was 20%, which misses our bar of 15%, LAK's 20% and HSE06's 18%. r²SCAN's were 20 to 26% too small at three Ga, 43% at the one Zn, and up to 17% too large at three O. With semicore potentials, which we tried afterwards, its median miss was 18%. We found none at In or H, or in a film."], "members": [{"member": "cell 1, site 154, In 8 (4 O)", "note": "Its form relaxes to another structure in HSE06.", "r²SCAN": 166.0, "LAK": 172.0, "HSE06": 179.0}, {"member": "cell 1, site 94, In 18 (5 O)"}, {"member": "cell 1, site 94, In 5 (3 O)"}, {"member": "cell 2, site 109, In 13 (3 O)", "note": "Its form is shallow in r²SCAN, and may ionise in a larger cell.", "r²SCAN": 273.0, "LAK": 281.0, "HSE06": 286.0}, {"member": "cell 2, site 170, In 28 (4 O)", "note": "Its form is shallow in r²SCAN, and may ionise in a larger cell.", "r²SCAN": 178.0, "LAK": 187.0, "HSE06": 194.0}, {"member": "cell 2, site 82, In 3 (4 O)", "r²SCAN": 237.0, "LAK": 237.0, "HSE06": 246.0}, {"r²SCAN": 224.0, "LAK": 238.0}, {"member": "cell 4, site 122, In 35 (5 O)", "note": "Its form is shallow in r²SCAN, and may ionise in a larger cell.", "r²SCAN": 325.0, "LAK": 332.0, "HSE06": 345.0}, {"member": "cell 4, site 166, In 13 (5 O)", "r²SCAN": 146.0, "LAK": 151.0}, {"r²SCAN": 215.0, "LAK": 229.0, "HSE06": 233.0}, {"member": "cell 4, site 78, In 27 (4 O)", "note": "Its form relaxes to another structure in HSE06.", "LAK": 164.0, "HSE06": 173.0}, {"member": "cell 5, site 109, In 7 (4 O)", "r²SCAN": 216.0, "LAK": 231.0, "HSE06": 235.0}, {"member": "cell 5, site 110, In 25 (4 O)", "note": "Its form is shallow in r²SCAN, and may ionise in a larger cell.", "r²SCAN": 236.0, "LAK": 242.0, "HSE06": 256.0}, {"r²SCAN": 386.0, "LAK": 388.0, "HSE06": 407.0}, {"member": "cell 5, site 73, In 1 (5 O)", "r²SCAN": 126.0, "LAK": 135.0, "HSE06": 136.0}, {"member": "cell 5, site 73, In 27 (5 O)", "r²SCAN": 182.0, "LAK": 191.0, "HSE06": 195.0}, {"member": "cell 6, site 85, In 3 (4 O)", "r²SCAN": 107.0, "LAK": 116.0}, {"note": "Its form relaxes to another structure in HSE06.", "r²SCAN": 224.0, "LAK": 229.0, "HSE06": 240.0}, {"note": "Its form relaxes to another structure in HSE06.", "r²SCAN": 178.0, "LAK": 165.0, "HSE06": 177.0}, {"member": "cell 7, site 76, In 14 (5 O)", "r²SCAN": 207.0, "LAK": 223.0, "HSE06": 223.0}, {"member": "cell 7, site 76, In 31 (3 O)", "r²SCAN": 314.0, "LAK": 319.0, "HSE06": 329.0}, {"member": "cell 8, site 107, In 17 (4 O)", "note": "Its form leaves a lasting rearrangement of the film.", "LAK": 196.0, "HSE06": 202.0}, {"member": "cell 8, site 126, In 15 (5 O)", "r²SCAN": 96.0, "LAK": 101.0, "HSE06": 105.0}, {"note": "Its form is shallow in r²SCAN, and may ionise in a larger cell.", "r²SCAN": 87.0, "LAK": 95.0, "HSE06": 100.0}, {"member": "cell 8, site 85, In 34 (3 O)", "r²SCAN": 208.0, "LAK": 227.0, "HSE06": 226.0}]}, {"quantity": "the size of ¹¹⁵In's C_Q at the most changed metal within 4 Å at charge +2, in MHz", "methods_and_checks": ["Plane-wave PAW DFT in VASP 6.6.1, with the potentials In_d, Ga_d_GW, Zn, O and H, at 450 eV, in a periodic amorphous cell of about 72 metal atoms, made self-consistent at the one k-point (¼, ¼, ¼). Each run begins with a rough one in PBEsol, which in a charged cell gives a BRMIX warning, as it starts from neutral atoms. Every run is a single point at a structure that r²SCAN relaxed in our DFT code, in a cell that a learned potential had quenched. A defect's structure is a minimum from a search about one site. It needn't be the lowest there, nor its charge the stable one. The cell has one defect for about 100 O, and a uniform background cancels any charge. Its O are matched to the perfect film's by the least movement, which also names any vacant site, and a distance from the defect is from the nearest of that site and its H. r²SCAN and LAK are meta-GGAs, and HSE06 is a screened hybrid. A quadrupole coupling, as NMR sees it, is C_Q = eQV_zz/h, where V_zz is the largest principal value in size of the electric field gradient at the nucleus, with the atoms at rest and no spin. η is that tensor's asymmetry, from 0 to 1, and near 1 the sign of C_Q means little. Q is 2.85783 for ²H, −25.58 for ¹⁷O, 772 for ¹¹⁵In, 107 for ⁷¹Ga and 122 for ⁶⁷Zn, in mb (Pyykkö, Mol. Phys. 116, 1328, 2018), the last good to 8%. The cores are frozen, so their polarisation is left out. The atoms described are any H, any hydroxyl's O, the nearest metal to any H on metal and, where electrons are trapped, the nearby metal or pair of metals whose spheres gain most s electrons in r²SCAN. Beside an H, those must also match the metals that hold the electrons in our DFT code. If that leaves no O or no metal, the most changed one is added, which is that within 4 Å whose 1s level the defect moves most, up or down. In, Ga and Zn count as bonded to O within 2.65, 2.35 and 2.5 Å, and to H within 2.45, 2.2 and 2.25, and H to O within 1.3. Against PySCF's r²SCAN with all electrons in 11 small molecules, the gradients at In, Ga and Zn were on average 10 to 12% too small with the usual potentials, and 2 to 4% with semicore ones, which free the next s and p shells. With either they were about 4% too small at O, and 3% too large at H. In four cells of amorphous InGaZnO₄, semicore potentials raised In's by 10%, Ga's by 9% and Zn's by 4%. No value here is corrected for that. In five defects' cells with the usual potentials, a cutoff of 600 eV or four k-points moved an element's in r²SCAN by under 1% on average. No larger cell was tried, and no second code has repeated a film. Against seven measured couplings of Zn, Ga and O in crystalline oxides and hydroxides, r²SCAN's median miss was 20%, which misses our bar of 15%, LAK's 20% and HSE06's 18%. r²SCAN's were 20 to 26% too small at three Ga, 43% at the one Zn, and up to 17% too large at three O. With semicore potentials, which we tried afterwards, its median miss was 18%. We found none at In or H, or in a film."], "members": [{"member": "cell 1, site 154, In 8 (5 O)", "note": "Its form lies over another that a wider search found at its site.", "r²SCAN": 330.0, "LAK": 325.0, "HSE06": 352.0}, {"member": "cell 1, site 154, from a later search, In 34 (5 O)", "r²SCAN": 307.0, "LAK": 303.0, "HSE06": 329.0}, {"r²SCAN": 309.0, "LAK": 304.0, "HSE06": 330.0}, {"member": "cell 1, site 94, In 18 (5 O)", "r²SCAN": 261.0, "LAK": 256.0, "HSE06": 278.0}, {"member": "cell 2, site 170, In 28 (5 O)", "r²SCAN": 191.0, "LAK": 185.0, "HSE06": 202.0}, {"note": "Its form leaves a lasting rearrangement of the film.", "r²SCAN": 260.0, "LAK": 256.0, "HSE06": 276.0}, {"member": "cell 3, site 141, In 23 (5 O)", "note": "Its form lies over another that a wider search found at its site. Its form relaxes to another structure in HSE06.", "r²SCAN": 264.0, "LAK": 260.0, "HSE06": 276.0}, {"member": "cell 3, site 141, from a later search, In 23 (5 O)", "note": "Its form leaves a lasting rearrangement of the film.", "r²SCAN": 262.0, "LAK": 258.0, "HSE06": 274.0}, {"member": "cell 4, site 122, In 35 (5 O)", "r²SCAN": 341.0, "LAK": 339.0, "HSE06": 366.0}, {"member": "cell 4, site 166, In 16 (5 O)", "r²SCAN": 231.0, "LAK": 228.0, "HSE06": 242.0}, {"r²SCAN": 257.0, "LAK": 255.0, "HSE06": 272.0}, {"member": "cell 4, site 78, In 27 (5 O)", "r²SCAN": 285.0, "LAK": 282.0, "HSE06": 303.0}, {"member": "cell 5, site 110, In 25 (5 O)", "LAK": 246.0, "HSE06": 266.0}, {"r²SCAN": 183.0, "LAK": 182.0}, {"note": "Its form lies over another that a wider search found at its site."}, {"member": "cell 7, site 76, In 12 (4 O)", "r²SCAN": 311.0, "LAK": 307.0, "HSE06": 330.0}, {"r²SCAN": 252.0, "LAK": 248.0, "HSE06": 267.0}, {"member": "cell 8, site 85, In 25 (5 O)", "r²SCAN": 211.0, "LAK": 206.0, "HSE06": 228.0}]}, {"quantity": "the size of ¹⁷O's C_Q at the most changed O within 4 Å at charge +2, in MHz", "methods_and_checks": ["Plane-wave PAW DFT in VASP 6.6.1, with the potentials In_d, Ga_d_GW, Zn, O and H, at 450 eV, in a periodic amorphous cell of about 72 metal atoms, made self-consistent at the one k-point (¼, ¼, ¼). Each run begins with a rough one in PBEsol, which in a charged cell gives a BRMIX warning, as it starts from neutral atoms. Every run is a single point at a structure that r²SCAN relaxed in our DFT code, in a cell that a learned potential had quenched. A defect's structure is a minimum from a search about one site. It needn't be the lowest there, nor its charge the stable one. The cell has one defect for about 100 O, and a uniform background cancels any charge. Its O are matched to the perfect film's by the least movement, which also names any vacant site, and a distance from the defect is from the nearest of that site and its H. r²SCAN and LAK are meta-GGAs, and HSE06 is a screened hybrid. A quadrupole coupling, as NMR sees it, is C_Q = eQV_zz/h, where V_zz is the largest principal value in size of the electric field gradient at the nucleus, with the atoms at rest and no spin. η is that tensor's asymmetry, from 0 to 1, and near 1 the sign of C_Q means little. Q is 2.85783 for ²H, −25.58 for ¹⁷O, 772 for ¹¹⁵In, 107 for ⁷¹Ga and 122 for ⁶⁷Zn, in mb (Pyykkö, Mol. Phys. 116, 1328, 2018), the last good to 8%. The cores are frozen, so their polarisation is left out. The atoms described are any H, any hydroxyl's O, the nearest metal to any H on metal and, where electrons are trapped, the nearby metal or pair of metals whose spheres gain most s electrons in r²SCAN. Beside an H, those must also match the metals that hold the electrons in our DFT code. If that leaves no O or no metal, the most changed one is added, which is that within 4 Å whose 1s level the defect moves most, up or down. In, Ga and Zn count as bonded to O within 2.65, 2.35 and 2.5 Å, and to H within 2.45, 2.2 and 2.25, and H to O within 1.3. Against PySCF's r²SCAN with all electrons in 11 small molecules, the gradients at In, Ga and Zn were on average 10 to 12% too small with the usual potentials, and 2 to 4% with semicore ones, which free the next s and p shells. With either they were about 4% too small at O, and 3% too large at H. In four cells of amorphous InGaZnO₄, semicore potentials raised In's by 10%, Ga's by 9% and Zn's by 4%. No value here is corrected for that. In five defects' cells with the usual potentials, a cutoff of 600 eV or four k-points moved an element's in r²SCAN by under 1% on average. No larger cell was tried, and no second code has repeated a film. Against seven measured couplings of Zn, Ga and O in crystalline oxides and hydroxides, r²SCAN's median miss was 20%, which misses our bar of 15%, LAK's 20% and HSE06's 18%. r²SCAN's were 20 to 26% too small at three Ga, 43% at the one Zn, and up to 17% too large at three O. With semicore potentials, which we tried afterwards, its median miss was 18%. We found none at In or H, or in a film."], "members": [{"member": "cell 1, site 154, O 101 (In2Zn)", "note": "Its form lies over another that a wider search found at its site.", "r²SCAN": 5.48, "LAK": 5.08, "HSE06": 5.7}, {"member": "cell 1, site 154, from a later search, O 101 (InGaZn)", "r²SCAN": 4.96, "LAK": 4.63, "HSE06": 5.19}, {"note": "Its form leaves a lasting rearrangement of the film.", "r²SCAN": 3.83, "LAK": 3.71, "HSE06": 3.97}, {"r²SCAN": 2.04, "LAK": 1.91, "HSE06": 2.11}, {"member": "cell 1, site 94, O 143 (InGaZn2)", "r²SCAN": 2.58, "LAK": 2.46, "HSE06": 2.7}, {"member": "cell 2, site 109, O 144 (InGaZn)", "note": "Its form leaves a lasting rearrangement of the film.", "r²SCAN": 4.79, "LAK": 4.44, "HSE06": 5.07}, {"note": "Its form leaves a lasting rearrangement of the film. Its form lies over another that a wider search found at its site.", "r²SCAN": 3.16, "LAK": 2.96, "HSE06": 3.32}, {"note": "Its form leaves a lasting rearrangement of the film. Its form lies over another that a wider search found at its site."}, {"member": "cell 2, site 170, O 160 (InGa2)", "r²SCAN": 5.36, "LAK": 4.99, "HSE06": 5.59}, {"r²SCAN": 4.27, "LAK": 3.99, "HSE06": 4.43}, {"r²SCAN": 3.45, "LAK": 3.2, "HSE06": 3.62}, {"note": "Its form leaves a lasting rearrangement of the film.", "r²SCAN": 4.19, "LAK": 3.96, "HSE06": 4.35}, {"note": "Its form leaves a lasting rearrangement of the film.", "r²SCAN": 5.27, "LAK": 4.94, "HSE06": 5.52}, {"note": "Its form lies over another that a wider search found at its site. Its form relaxes to another structure in HSE06.", "r²SCAN": 4.61, "LAK": 4.39, "HSE06": 4.83}, {"member": "cell 3, site 141, from a later search, O 95 (In3)", "note": "Its form leaves a lasting rearrangement of the film.", "r²SCAN": 4.28, "LAK": 3.97, "HSE06": 4.53}, {"member": "cell 4, site 122, O 171 (In3)", "r²SCAN": 4.0, "LAK": 3.86, "HSE06": 4.17}, {"r²SCAN": 3.78, "LAK": 3.58, "HSE06": 3.95}, {"r²SCAN": 2.84, "LAK": 2.79, "HSE06": 2.93}, {"member": "cell 4, site 78, O 83 (InGa2Zn)", "r²SCAN": 3.38, "LAK": 3.23, "HSE06": 3.49}, {"member": "cell 5, site 109, O 96 (In2GaZn)", "r²SCAN": 2.6, "LAK": 2.35, "HSE06": 2.81}, {"member": "cell 5, site 110, O 86 (InGaZn)", "r²SCAN": 5.17, "LAK": 4.74, "HSE06": 5.44}, {"r²SCAN": 1.82, "LAK": 1.76, "HSE06": 1.92}, {"member": "cell 5, site 73, O 134 (In3Ga)", "note": "Its form leaves a lasting rearrangement of the film.", "r²SCAN": 1.52, "LAK": 1.37, "HSE06": 1.66}, {"member": "cell 6, site 108, O 122 (InGa2)", "note": "Its form lies over another that a wider search found at its site.", "r²SCAN": 6.35, "LAK": 5.93, "HSE06": 6.59}, {"member": "cell 6, site 108, from a later search, O 122 (InGa2)", "note": "Its form leaves a lasting rearrangement of the film. Its form lies over another that a wider search found at its site.", "r²SCAN": 6.63, "LAK": 6.18, "HSE06": 6.87}, {"r²SCAN": 2.18, "LAK": 2.02, "HSE06": 2.36}, {"r²SCAN": 2.46, "LAK": 2.35, "HSE06": 2.52}, {"member": "cell 6, site 85, O 154 (In2GaZn)", "r²SCAN": 3.52, "LAK": 3.31, "HSE06": 3.61}, {"note": "Its form lies over another that a wider search found at its site."}, {"member": "cell 7, site 76, O 99 (In4)", "r²SCAN": 2.95, "LAK": 2.88, "HSE06": 3.0}, {"member": "cell 7, site 78, O 130 (In3Ga)", "r²SCAN": 3.8, "LAK": 3.64, "HSE06": 3.95}, {"note": "Its form leaves a lasting rearrangement of the film.", "r²SCAN": 2.97, "LAK": 2.85, "HSE06": 3.03}, {"member": "cell 8, site 107, O 116 (InGaZn2)", "note": "Its form leaves a lasting rearrangement of the film.", "r²SCAN": 4.64, "LAK": 4.51, "HSE06": 4.81}, {"member": "cell 8, site 126, O 135 (In2Ga)", "r²SCAN": 3.42, "LAK": 3.24, "HSE06": 3.53}, {"r²SCAN": 4.98, "LAK": 4.41, "HSE06": 5.34}, {"member": "cell 8, site 85, O 127 (In3)", "r²SCAN": 6.13, "LAK": 5.7, "HSE06": 6.38}]}, {"quantity": "the size of ¹⁷O's C_Q at the most changed O within 4 Å at charge 0, in MHz", "methods_and_checks": ["Plane-wave PAW DFT in VASP 6.6.1, with the potentials In_d, Ga_d_GW, Zn, O and H, at 450 eV, in a periodic amorphous cell of about 72 metal atoms, made self-consistent at the one k-point (¼, ¼, ¼). Each run begins with a rough one in PBEsol, which in a charged cell gives a BRMIX warning, as it starts from neutral atoms. Every run is a single point at a structure that r²SCAN relaxed in our DFT code, in a cell that a learned potential had quenched. A defect's structure is a minimum from a search about one site. It needn't be the lowest there, nor its charge the stable one. The cell has one defect for about 100 O, and a uniform background cancels any charge. Its O are matched to the perfect film's by the least movement, which also names any vacant site, and a distance from the defect is from the nearest of that site and its H. r²SCAN and LAK are meta-GGAs, and HSE06 is a screened hybrid. A quadrupole coupling, as NMR sees it, is C_Q = eQV_zz/h, where V_zz is the largest principal value in size of the electric field gradient at the nucleus, with the atoms at rest and no spin. η is that tensor's asymmetry, from 0 to 1, and near 1 the sign of C_Q means little. Q is 2.85783 for ²H, −25.58 for ¹⁷O, 772 for ¹¹⁵In, 107 for ⁷¹Ga and 122 for ⁶⁷Zn, in mb (Pyykkö, Mol. Phys. 116, 1328, 2018), the last good to 8%. The cores are frozen, so their polarisation is left out. The atoms described are any H, any hydroxyl's O, the nearest metal to any H on metal and, where electrons are trapped, the nearby metal or pair of metals whose spheres gain most s electrons in r²SCAN. Beside an H, those must also match the metals that hold the electrons in our DFT code. If that leaves no O or no metal, the most changed one is added, which is that within 4 Å whose 1s level the defect moves most, up or down. In, Ga and Zn count as bonded to O within 2.65, 2.35 and 2.5 Å, and to H within 2.45, 2.2 and 2.25, and H to O within 1.3. Against PySCF's r²SCAN with all electrons in 11 small molecules, the gradients at In, Ga and Zn were on average 10 to 12% too small with the usual potentials, and 2 to 4% with semicore ones, which free the next s and p shells. With either they were about 4% too small at O, and 3% too large at H. In four cells of amorphous InGaZnO₄, semicore potentials raised In's by 10%, Ga's by 9% and Zn's by 4%. No value here is corrected for that. In five defects' cells with the usual potentials, a cutoff of 600 eV or four k-points moved an element's in r²SCAN by under 1% on average. No larger cell was tried, and no second code has repeated a film. Against seven measured couplings of Zn, Ga and O in crystalline oxides and hydroxides, r²SCAN's median miss was 20%, which misses our bar of 15%, LAK's 20% and HSE06's 18%. r²SCAN's were 20 to 26% too small at three Ga, 43% at the one Zn, and up to 17% too large at three O. With semicore potentials, which we tried afterwards, its median miss was 18%. We found none at In or H, or in a film."], "members": [{"member": "cell 1, site 154, O 163 (In2Ga)", "note": "Its form relaxes to another structure in HSE06.", "r²SCAN": 2.66, "LAK": 2.38, "HSE06": 2.88}, {"r²SCAN": 5.57, "LAK": 5.13, "HSE06": 5.82}, {"r²SCAN": 3.84, "LAK": 3.55, "HSE06": 4.05}, {"member": "cell 1, site 94, O 143 (InGaZn2)", "r²SCAN": 2.4, "LAK": 2.34, "HSE06": 2.51}, {"note": "Its form is shallow in r²SCAN, and may ionise in a larger cell.", "r²SCAN": 2.19, "LAK": 2.16, "HSE06": 2.47}, {"r²SCAN": 5.62, "LAK": 5.34, "HSE06": 5.79}, {"member": "cell 2, site 170, O 168 (In3)", "note": "Its form is shallow in r²SCAN, and may ionise in a larger cell.", "r²SCAN": 5.84, "LAK": 5.45, "HSE06": 6.05}, {"member": "cell 2, site 82, O 139 (InGaZn)", "r²SCAN": 4.77, "LAK": 4.5, "HSE06": 4.91}, {"r²SCAN": 4.52, "LAK": 4.22, "HSE06": 4.69}, {"r²SCAN": 4.36, "LAK": 4.17, "HSE06": 4.44}, {"r²SCAN": 5.31, "LAK": 4.99, "HSE06": 5.54}, {"member": "cell 3, site 141, O 145 (InGa2Zn)", "r²SCAN": 3.67, "LAK": 3.49, "HSE06": 3.77}, {"member": "cell 4, site 122, O 126 (InGa2)", "note": "Its form is shallow in r²SCAN, and may ionise in a larger cell.", "r²SCAN": 3.85, "LAK": 3.56, "HSE06": 4.06}, {"r²SCAN": 5.04, "LAK": 4.62, "HSE06": 5.33}, {"r²SCAN": 5.37, "LAK": 4.96, "HSE06": 5.65}, {"member": "cell 4, site 78, O 83 (InGa2Zn)", "note": "Its form relaxes to another structure in HSE06.", "r²SCAN": 2.14, "LAK": 2.15, "HSE06": 2.24}, {"r²SCAN": 5.44, "LAK": 5.16, "HSE06": 5.63}, {"member": "cell 5, site 110, O 72 (In3GaZn)", "note": "Its form is shallow in r²SCAN, and may ionise in a larger cell.", "r²SCAN": 3.59, "LAK": 3.4, "HSE06": 3.81}, {"r²SCAN": 4.17, "LAK": 3.94, "HSE06": 4.29}, {"member": "cell 5, site 73, O 136 (In2Ga2)", "r²SCAN": 2.05, "LAK": 1.98, "HSE06": 2.1}, {"r²SCAN": 5.32, "LAK": 5.13, "HSE06": 5.51}, {"r²SCAN": 4.8, "LAK": 4.36, "HSE06": 5.03}, {"r²SCAN": 4.91, "LAK": 4.59, "HSE06": 5.23}, {"member": "cell 6, site 85, O 154 (InGaZn)", "r²SCAN": 5.16, "LAK": 4.86, "HSE06": 5.33}, {"note": "Its form relaxes to another structure in HSE06.", "r²SCAN": 3.64, "LAK": 3.46, "HSE06": 3.67}, {"member": "cell 7, site 76, O 88 (In4)", "r²SCAN": 2.38, "LAK": 2.3, "HSE06": 2.46}, {"r²SCAN": 5.2, "LAK": 4.86, "HSE06": 5.34}, {"member": "cell 7, site 80, O 126 (In2Ga)", "note": "Its form leaves a lasting rearrangement of the film.", "r²SCAN": 4.23, "LAK": 3.98, "HSE06": 4.42}, {"member": "cell 8, site 107, O 87 (In2Ga2)", "note": "Its form leaves a lasting rearrangement of the film.", "r²SCAN": 2.84, "LAK": 2.68, "HSE06": 2.97}, {"member": "cell 8, site 126, O 135 (In2Ga)", "r²SCAN": 3.56, "LAK": 3.4, "HSE06": 3.72}, {"note": "Its form is shallow in r²SCAN, and may ionise in a larger cell.", "r²SCAN": 4.86, "LAK": 4.58, "HSE06": 4.98}, {"member": "cell 8, site 85, O 101 (In3Ga)", "r²SCAN": 1.98, "LAK": 1.93, "HSE06": 2.03}], "agreement": {"margin": 0.02, "all methods": {"on_each_member's_sign": {"agree": 32, "disagree": 0}, "on_each_pair's_order": {"agree": 474, "disagree": 10, "too_close_to_tell": 12}}, "LAK against r²SCAN": {"on_each_member's_sign": {"agree": 32, "disagree": 0}, "on_each_pair's_order": {"agree": 484, "disagree": 4, "too_close_to_tell": 8}, "mean_difference": -0.239, "mean_absolute_difference_as_percent_of_the_mean_size": 5.9, "mean_absolute_difference_in_changes_between_members_as_percent_of_their_mean_size": 10.0}, "HSE06 against r²SCAN": {"on_each_member's_sign": {"agree": 32, "disagree": 0}, "on_each_pair's_order": {"agree": 482, "disagree": 5, "too_close_to_tell": 9}, "mean_difference": 0.17, "mean_absolute_difference_as_percent_of_the_mean_size": 4.1, "mean_absolute_difference_in_changes_between_members_as_percent_of_their_mean_size": 6.1}}}, {"quantity": "the size of ⁶⁷Zn's C_Q at the most changed metal within 4 Å at charge +2, in MHz", "methods_and_checks": ["Plane-wave PAW DFT in VASP 6.6.1, with the potentials In_d, Ga_d_GW, Zn, O and H, at 450 eV, in a periodic amorphous cell of about 72 metal atoms, made self-consistent at the one k-point (¼, ¼, ¼). Each run begins with a rough one in PBEsol, which in a charged cell gives a BRMIX warning, as it starts from neutral atoms. Every run is a single point at a structure that r²SCAN relaxed in our DFT code, in a cell that a learned potential had quenched. A defect's structure is a minimum from a search about one site. It needn't be the lowest there, nor its charge the stable one. The cell has one defect for about 100 O, and a uniform background cancels any charge. Its O are matched to the perfect film's by the least movement, which also names any vacant site, and a distance from the defect is from the nearest of that site and its H. r²SCAN and LAK are meta-GGAs, and HSE06 is a screened hybrid. A quadrupole coupling, as NMR sees it, is C_Q = eQV_zz/h, where V_zz is the largest principal value in size of the electric field gradient at the nucleus, with the atoms at rest and no spin. η is that tensor's asymmetry, from 0 to 1, and near 1 the sign of C_Q means little. Q is 2.85783 for ²H, −25.58 for ¹⁷O, 772 for ¹¹⁵In, 107 for ⁷¹Ga and 122 for ⁶⁷Zn, in mb (Pyykkö, Mol. Phys. 116, 1328, 2018), the last good to 8%. The cores are frozen, so their polarisation is left out. The atoms described are any H, any hydroxyl's O, the nearest metal to any H on metal and, where electrons are trapped, the nearby metal or pair of metals whose spheres gain most s electrons in r²SCAN. Beside an H, those must also match the metals that hold the electrons in our DFT code. If that leaves no O or no metal, the most changed one is added, which is that within 4 Å whose 1s level the defect moves most, up or down. In, Ga and Zn count as bonded to O within 2.65, 2.35 and 2.5 Å, and to H within 2.45, 2.2 and 2.25, and H to O within 1.3. Against PySCF's r²SCAN with all electrons in 11 small molecules, the gradients at In, Ga and Zn were on average 10 to 12% too small with the usual potentials, and 2 to 4% with semicore ones, which free the next s and p shells. With either they were about 4% too small at O, and 3% too large at H. In four cells of amorphous InGaZnO₄, semicore potentials raised In's by 10%, Ga's by 9% and Zn's by 4%. No value here is corrected for that. In five defects' cells with the usual potentials, a cutoff of 600 eV or four k-points moved an element's in r²SCAN by under 1% on average. No larger cell was tried, and no second code has repeated a film. Against seven measured couplings of Zn, Ga and O in crystalline oxides and hydroxides, r²SCAN's median miss was 20%, which misses our bar of 15%, LAK's 20% and HSE06's 18%. r²SCAN's were 20 to 26% too small at three Ga, 43% at the one Zn, and up to 17% too large at three O. With semicore potentials, which we tried afterwards, its median miss was 18%. We found none at In or H, or in a film."], "members": [{"note": "Its form leaves a lasting rearrangement of the film.", "r²SCAN": 35.8, "LAK": 36.6, "HSE06": 36.3}, {"member": "cell 2, site 109, Zn 69 (4 O)", "note": "Its form leaves a lasting rearrangement of the film.", "r²SCAN": 21.2, "LAK": 21.5}, {"note": "Its form leaves a lasting rearrangement of the film. Its form lies over another that a wider search found at its site."}, {"member": "cell 2, site 82, Zn 67 (3 O)", "r²SCAN": 44.9, "LAK": 45.6, "HSE06": 45.9}, {"r²SCAN": 49.5, "LAK": 50.2, "HSE06": 50.1}, {"member": "cell 5, site 73, Zn 62 (3 O)", "note": "Its form leaves a lasting rearrangement of the film.", "r²SCAN": 48.1, "LAK": 48.8}, {"member": "cell 6, site 108, Zn 65 (5 O)", "note": "Its form lies over another that a wider search found at its site.", "r²SCAN": 19.3, "LAK": 19.7, "HSE06": 19.5}, {"r²SCAN": 46.4, "LAK": 47.2, "HSE06": 46.4}, {"member": "cell 8, site 107, Zn 62 (4 O)", "note": "Its form leaves a lasting rearrangement of the film.", "LAK": 43.7, "HSE06": 43.3}]}, {"quantity": "the size of ⁷¹Ga's C_Q at the most changed metal within 4 Å at charge +2, in MHz", "methods_and_checks": ["Plane-wave PAW DFT in VASP 6.6.1, with the potentials In_d, Ga_d_GW, Zn, O and H, at 450 eV, in a periodic amorphous cell of about 72 metal atoms, made self-consistent at the one k-point (¼, ¼, ¼). Each run begins with a rough one in PBEsol, which in a charged cell gives a BRMIX warning, as it starts from neutral atoms. Every run is a single point at a structure that r²SCAN relaxed in our DFT code, in a cell that a learned potential had quenched. A defect's structure is a minimum from a search about one site. It needn't be the lowest there, nor its charge the stable one. The cell has one defect for about 100 O, and a uniform background cancels any charge. Its O are matched to the perfect film's by the least movement, which also names any vacant site, and a distance from the defect is from the nearest of that site and its H. r²SCAN and LAK are meta-GGAs, and HSE06 is a screened hybrid. A quadrupole coupling, as NMR sees it, is C_Q = eQV_zz/h, where V_zz is the largest principal value in size of the electric field gradient at the nucleus, with the atoms at rest and no spin. η is that tensor's asymmetry, from 0 to 1, and near 1 the sign of C_Q means little. Q is 2.85783 for ²H, −25.58 for ¹⁷O, 772 for ¹¹⁵In, 107 for ⁷¹Ga and 122 for ⁶⁷Zn, in mb (Pyykkö, Mol. Phys. 116, 1328, 2018), the last good to 8%. The cores are frozen, so their polarisation is left out. The atoms described are any H, any hydroxyl's O, the nearest metal to any H on metal and, where electrons are trapped, the nearby metal or pair of metals whose spheres gain most s electrons in r²SCAN. Beside an H, those must also match the metals that hold the electrons in our DFT code. If that leaves no O or no metal, the most changed one is added, which is that within 4 Å whose 1s level the defect moves most, up or down. In, Ga and Zn count as bonded to O within 2.65, 2.35 and 2.5 Å, and to H within 2.45, 2.2 and 2.25, and H to O within 1.3. Against PySCF's r²SCAN with all electrons in 11 small molecules, the gradients at In, Ga and Zn were on average 10 to 12% too small with the usual potentials, and 2 to 4% with semicore ones, which free the next s and p shells. With either they were about 4% too small at O, and 3% too large at H. In four cells of amorphous InGaZnO₄, semicore potentials raised In's by 10%, Ga's by 9% and Zn's by 4%. No value here is corrected for that. In five defects' cells with the usual potentials, a cutoff of 600 eV or four k-points moved an element's in r²SCAN by under 1% on average. No larger cell was tried, and no second code has repeated a film. Against seven measured couplings of Zn, Ga and O in crystalline oxides and hydroxides, r²SCAN's median miss was 20%, which misses our bar of 15%, LAK's 20% and HSE06's 18%. r²SCAN's were 20 to 26% too small at three Ga, 43% at the one Zn, and up to 17% too large at three O. With semicore potentials, which we tried afterwards, its median miss was 18%. We found none at In or H, or in a film."], "members": [{"note": "Its form leaves a lasting rearrangement of the film. Its form lies over another that a wider search found at its site.", "r²SCAN": 19.1, "LAK": 19.2, "HSE06": 19.7}, {"note": "Its form leaves a lasting rearrangement of the film.", "r²SCAN": 23.9, "LAK": 24.1, "HSE06": 24.8}, {"member": "cell 5, site 109, Ga 39 (4 O)", "r²SCAN": 30.7, "LAK": 30.9, "HSE06": 32.1}, {"member": "cell 6, site 108, from a later search, Ga 49 (4 O)", "note": "Its form leaves a lasting rearrangement of the film. Its form lies over another that a wider search found at its site.", "r²SCAN": 9.4, "LAK": 9.4, "HSE06": 9.7}, {"r²SCAN": 28.6, "LAK": 28.7, "HSE06": 29.7}, {"member": "cell 6, site 85, Ga 48 (4 O)", "r²SCAN": 29.6, "LAK": 29.8, "HSE06": 30.9}, {"member": "cell 7, site 78, Ga 58 (4 O)", "r²SCAN": 38.2, "LAK": 38.3, "HSE06": 39.7}, {"member": "cell 7, site 80, Ga 46 (4 O)", "note": "Its form leaves a lasting rearrangement of the film.", "r²SCAN": 24.3, "LAK": 24.5, "HSE06": 25.3}, {"member": "cell 8, site 126, Ga 56 (4 O)", "r²SCAN": 10.4, "LAK": 10.3, "HSE06": 10.7}], "agreement": {"margin": 0.2, "all methods": {"on_each_member's_sign": {"agree": 9, "disagree": 0}, "on_each_pair's_order": {"agree": 36, "disagree": 0}}, "LAK against r²SCAN": {"on_each_member's_sign": {"agree": 9, "disagree": 0}, "on_each_pair's_order": {"agree": 36, "disagree": 0}, "mean_difference": 0.111, "mean_absolute_difference_as_percent_of_the_mean_size": 0.6, "mean_absolute_difference_in_changes_between_members_as_percent_of_their_mean_size": 1.0}, "HSE06 against r²SCAN": {"on_each_member's_sign": {"agree": 9, "disagree": 0}, "on_each_pair's_order": {"agree": 36, "disagree": 0}, "mean_difference": 0.933, "mean_absolute_difference_as_percent_of_the_mean_size": 3.9, "mean_absolute_difference_in_changes_between_members_as_percent_of_their_mean_size": 4.8}}}, {"quantity": "the size of ⁶⁷Zn's C_Q at a metal with a share of the trapped electrons at charge 0, in MHz", "methods_and_checks": ["Plane-wave PAW DFT in VASP 6.6.1, with the potentials In_d, Ga_d_GW, Zn, O and H, at 450 eV, in a periodic amorphous cell of about 72 metal atoms, made self-consistent at the one k-point (¼, ¼, ¼). Each run begins with a rough one in PBEsol, which in a charged cell gives a BRMIX warning, as it starts from neutral atoms. Every run is a single point at a structure that r²SCAN relaxed in our DFT code, in a cell that a learned potential had quenched. A defect's structure is a minimum from a search about one site. It needn't be the lowest there, nor its charge the stable one. The cell has one defect for about 100 O, and a uniform background cancels any charge. Its O are matched to the perfect film's by the least movement, which also names any vacant site, and a distance from the defect is from the nearest of that site and its H. r²SCAN and LAK are meta-GGAs, and HSE06 is a screened hybrid. A quadrupole coupling, as NMR sees it, is C_Q = eQV_zz/h, where V_zz is the largest principal value in size of the electric field gradient at the nucleus, with the atoms at rest and no spin. η is that tensor's asymmetry, from 0 to 1, and near 1 the sign of C_Q means little. Q is 2.85783 for ²H, −25.58 for ¹⁷O, 772 for ¹¹⁵In, 107 for ⁷¹Ga and 122 for ⁶⁷Zn, in mb (Pyykkö, Mol. Phys. 116, 1328, 2018), the last good to 8%. The cores are frozen, so their polarisation is left out. The atoms described are any H, any hydroxyl's O, the nearest metal to any H on metal and, where electrons are trapped, the nearby metal or pair of metals whose spheres gain most s electrons in r²SCAN. Beside an H, those must also match the metals that hold the electrons in our DFT code. If that leaves no O or no metal, the most changed one is added, which is that within 4 Å whose 1s level the defect moves most, up or down. In, Ga and Zn count as bonded to O within 2.65, 2.35 and 2.5 Å, and to H within 2.45, 2.2 and 2.25, and H to O within 1.3. Against PySCF's r²SCAN with all electrons in 11 small molecules, the gradients at In, Ga and Zn were on average 10 to 12% too small with the usual potentials, and 2 to 4% with semicore ones, which free the next s and p shells. With either they were about 4% too small at O, and 3% too large at H. In four cells of amorphous InGaZnO₄, semicore potentials raised In's by 10%, Ga's by 9% and Zn's by 4%. No value here is corrected for that. In five defects' cells with the usual potentials, a cutoff of 600 eV or four k-points moved an element's in r²SCAN by under 1% on average. No larger cell was tried, and no second code has repeated a film. Against seven measured couplings of Zn, Ga and O in crystalline oxides and hydroxides, r²SCAN's median miss was 20%, which misses our bar of 15%, LAK's 20% and HSE06's 18%. r²SCAN's were 20 to 26% too small at three Ga, 43% at the one Zn, and up to 17% too large at three O. With semicore potentials, which we tried afterwards, its median miss was 18%. We found none at In or H, or in a film."], "members": [{"r²SCAN": 27.1, "LAK": 27.9, "HSE06": 28.3}, {"member": "cell 3, site 141, Zn 67 (3 O)", "r²SCAN": 10.9, "LAK": 11.6, "HSE06": 11.5}, {"r²SCAN": 20.7, "LAK": 21.5}, {"r²SCAN": 18.9, "LAK": 20.3, "HSE06": 20.4}, {"member": "cell 7, site 78, Zn 67 (3 O)", "r²SCAN": 24.3, "LAK": 25.0, "HSE06": 25.4}]}]}